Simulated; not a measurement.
{"material": "Cu on GaSb(001)", "family": "semiconductors under one contact", "design": {"semiconductor": "GaSb", "face": "(001)", "contact": "Cu"}, "name": "Cu on GaSb(001)", "semiconductor": "GaSb", "semiconductor_face": "(001)", "contact": "Cu", "contact_structure": "fcc", "contact_space_group": "Fm-3m", "spin": "none, so any magnetic order is left out", "terminating_element": null, "segregated_element": null, "method": "Periodic cells of alternating semiconductor and contact, each with two interfaces and its own orientation of the contact, which takes the strain. The learned potential PET-MAD chose each cell's endings and arrangement. Our DFT code then relaxed all but the semiconductor's middle in r²SCAN (PAW, 480 eV). A barrier joins r²SCAN's Fermi level to the bulk's HSE06 band edges through the electrostatic potential in that middle, with spin–orbit coupling in the valence edge. It and the interface energy are means of the cell's two interfaces. The interface energy is against the bulk semiconductor and the strained contact, whose strain energy is the learned potential's, at the chemical potentials given, which are in the middle of any range that is left free, and against the pure element for any added atoms. That with no reservoir has each cell at the potentials that favour it least, of those that the two crystals allow. A relaxation has settled once its forces are under 0.12 eV/Å and the next step promises under 0.03 eV, or once they are under 0.35 eV/Å and two steps have gained under 0.03 eV.", "check_against_measurements": {"summary": "The calculated electron barriers were compared with 84 published values, for cleanly laid metals and a few silicides on 16 semiconductors, and their difference between two semiconductors under one contact was 0.42 eV off (root mean square), or 0.38 eV without two partly finished cases. Diamond, SiC, GaN and ZnO were then set aside, as their barriers had been 0.6 to 1.2 eV off in separate checks of changing the contact, and on the other eleven it was 0.30 eV off, against 0.58 eV for predicting none, with barriers that were 0.16 eV too low on average, and nearly 0.4 eV on ZnS, ZnTe and CdTe. The difference between two contacts on one III–V crystal was worse than predicting none, and so was that between two nitrides or other such compounds on Si or Ge. On Ge, counting a later comparison, six of the seven contacts that were calculated under 0.35 eV measure 0.49 to 0.60. The ordered alloys, InAs, GaSb, AlSb, AlP, BP, BAs, BeTe, CdSe, the polar faces of CdS, compound contacts on any of these but Si and Ge, hole barriers, interface energies and the effect of changing the face are unchecked.", "properties": {"electron barrier": {"bar": "missed, with an error in a change of 0.42 eV, against a bar of 0.40 and 1.50 for predicting no change, once two partly finished cases are counted", "least_change_taken_as_resolved": "0.45 eV"}}, "failed": {"a barrier's change between two contacts on one III–V crystal": "an error in a change of 0.22 eV, against a bar of 0.40 and 0.17 for predicting no change", "a barrier's change between two nitrides or other such compounds on Si or Ge": "an error in a change of 0.36 eV, against a bar of 0.40 and 0.26 for predicting no change"}}, "notes": ["every interface is clean and at 0 K; the search lets the outer 3 to 4 Å of each crystal mix, which for a reactive metal can take up most or all of the contact, as that may be only 11 Å thick", "the search is short and can miss the lowest arrangement, and the barriers have no image lowering or band bending", "the k-mesh is shifted to leave out the zone's centre, so states at a band's very edge aren't sampled; a negative barrier means that the Fermi level lies in the band, and its size is rough", "VASP supplied the band edges' small steps from the k-mesh to the true extrema, and the spin–orbit shift"], "caution": "Some of these results are doubtful; see the notes after them.", "electron_barrier_eV": 0.37, "hole_barrier_eV": 0.16, "hse06_band_gap_eV": 0.54, "interface_energy_J_per_m2": 0.94, "interface_energy_with_no_reservoir_J_per_m2": 0.99, "values_are": "means over the cells", "cells_without_a_result": 0, "barrier_standard_error_eV": 0.07, "barrier_standard_error_is": "from the 0.14 eV by which such a contact's cells usually scatter", "chemical_potentials_against_the_elements_eV": {"Ga": -0.23, "Sb": -0.23, "Cu": 0.0}, "cells": [{"contact_face": "(311)", "contact_strains_percent": [3.4, -2.0], "area_angstrom2": 75.2, "formula": "Cu82Ga33Sb32", "electron_barrier_eV": 0.39, "hole_barrier_eV": 0.15, "interface_energy_J_per_m2": 0.83, "k_mesh": [4, 4, 1], "largest_force_eV_per_angstrom": 0.018, "relaxation_settled": true, "thickest_mixed_layer_angstrom": 1.3, "contact_atoms": 82, "contact_atoms_over_3.6_angstrom_from_the_semiconductors": 46, "structure_from_the_learned_potential": {"lattice_angstrom": [[-8.672, 0.0, 0.0], [-4.336, -8.672, 0.0], [-5.09, -2.177, 37.166]], "species": ["Cu", "Cu", "Cu", "Cu", "Cu", "Cu", "Cu", "Cu", "Cu", "Cu", "Cu", "Cu", "Cu", "Cu", "Cu", "Cu", "Cu", "Cu", "Cu", "Cu", "Ga", "Cu", "Cu", "Cu", "Cu", "Cu", "Cu", "Cu", "Ga", "Ga", "Ga", "Sb", "Sb", "Sb", "Sb", "Ga", "Ga", "Ga", "Ga", "Sb", "Sb", "Sb", "Sb", "Ga", "Ga", "Ga", "Ga", "Sb", "Sb", "Sb", "Sb", "Ga", "Ga", "Ga", "Ga", "Sb", "Sb", "Sb", "Sb", "Ga", "Ga", "Ga", "Ga", "Sb", "Sb", "Sb", "Sb", "Ga", "Ga", "Ga", "Ga", "Sb", "Sb", "Sb", "Sb", "Ga", "Ga", "Ga", "Ga", "Sb", "Sb", "Sb", "Sb", "Ga", "Ga", "Ga", "Ga", "Sb", "Sb", "Sb", "Sb", "Cu", "Cu", "Cu", "Cu", "Cu", "Cu", "Ga", "Cu", "Cu", "Cu", "Cu", "Cu", "Cu", "Cu", "Cu", "Cu", "Cu", "Cu", "Cu", "Cu", "Cu", "Cu", "Cu", "Cu", "Cu", "Cu", "Cu", "Cu", "Cu", "Cu", "Cu", "Cu", "Cu", "Cu", "Cu", "Cu", "Cu", "Cu", "Cu", "Cu", "Cu", "Cu", "Cu", "Cu", "Cu", "Cu", "Cu", "Cu", "Cu", "Cu", "Cu", "Cu", "Cu", "Cu", "Cu", "Cu"], "cartesian_positions_angstrom": [[-4.175, -2.162, -15.587], [-4.151, -7.119, -15.569], [-8.488, -5.877, -15.569], [-4.16, -4.635, -15.553], [-8.497, -8.362, -15.554], [-8.492, -0.929, -15.552], [-8.493, -3.396, -15.552], [-6.129, -8.35, -14.481], [-10.466, -4.647, -14.481], [-1.813, -2.162, -14.478], [-6.102, -5.885, -14.442], [-10.439, -7.112, -14.442], [-6.126, -3.383, -14.419], [-6.126, -0.941, -14.418], [-8.071, -7.142, -13.423], [-3.737, -5.854, -13.421], [-3.809, -0.936, -13.423], [-12.419, -8.357, -13.424], [-3.81, -3.387, -13.422], [-8.084, -4.638, -13.425], [-8.059, -2.161, -13.245], [-1.402, -0.918, -12.368], [-10.077, -3.407, -12.368], [-5.71, -4.663, -12.322], [-10.043, -8.332, -12.321], [-9.931, -5.848, -12.262], [-5.595, -7.148, -12.258], [-5.733, -2.162, -12.014], [-3.299, -2.162, -11.289], [-11.952, -6.917, -11.272], [-7.622, -6.083, -11.273], [-10.879, -4.475, -10.073], [-6.543, -8.524, -10.072], [-6.523, -0.434, -9.983], [-6.526, -3.895, -9.983], [-8.741, -4.282, -8.475], [-0.067, -0.057, -8.475], [-4.396, -4.354, -8.446], [-8.732, -8.65, -8.446], [-4.333, -6.538, -6.933], [-8.669, -6.469, -6.932], [-8.702, -2.169, -6.876], [-4.309, -2.166, -6.904], [-6.504, -2.168, -5.366], [-2.168, -2.168, -5.366], [-6.504, -6.504, -5.366], [-10.84, -6.504, -5.366], [-6.504, 0.0, -3.833], [-2.168, 0.0, -3.833], [-6.504, -4.336, -3.833], [-10.84, -4.336, -3.833], [-4.336, -4.336, -2.3], [-8.672, -4.336, -2.3], [0.0, 0.0, -2.3], [-4.336, 0.0, -2.3], [-4.336, -2.168, -0.766], [-8.672, -2.168, -0.766], [-4.336, -6.504, -0.766], [-8.672, -6.504, -0.766], [-10.84, -6.504, 0.766], [-6.504, -6.504, 0.766], [-6.504, -2.168, 0.766], [-2.168, -2.168, 0.766], [-10.84, -4.336, 2.3], [-6.504, -4.336, 2.3], [-6.504, 0.0, 2.3], [-2.168, 0.0, 2.3], [-4.336, 0.0, 3.833], [0.0, 0.0, 3.833], [-4.336, -4.336, 3.833], [-8.672, -4.336, 3.833], [-8.672, -6.504, 5.366], [-4.336, -6.504, 5.366], [-4.336, -2.168, 5.366], [-8.672, -2.168, 5.366], [-2.17, -2.193, 6.904], [-6.503, -2.166, 6.903], [-10.843, -6.481, 6.904], [-6.503, -6.509, 6.903], [-10.83, -8.656, 8.425], [-2.157, -0.019, 8.425], [-6.497, -4.338, 8.441], [-2.187, -4.337, 8.483], [-8.66, -8.659, 9.951], [-8.659, -0.022, 9.954], [-8.653, -4.34, 9.975], [-4.374, -4.341, 10.048], [-8.631, -6.519, 11.536], [-8.633, -2.163, 11.538], [-4.448, -2.095, 11.609], [-4.446, -6.585, 11.61], [-10.837, -6.779, 12.959], [-2.168, -1.904, 12.96], [-6.512, -8.027, 12.984], [-6.51, -0.655, 12.986], [-6.539, -3.083, 12.998], [-6.538, -5.599, 12.999], [-2.203, -4.342, 13.12], [-4.141, -8.054, 14.032], [-4.142, -0.627, 14.034], [-4.193, -3.093, 14.094], [-4.194, -5.59, 14.096], [-8.452, -4.34, 14.103], [-8.519, -1.851, 14.111], [-8.518, -6.83, 14.11], [-1.814, -0.609, 15.121], [-10.486, -8.07, 15.121], [-6.132, -4.34, 15.132], [-6.149, -1.851, 15.19], [-6.149, -6.829, 15.189], [-1.782, -3.087, 15.219], [-10.454, -5.594, 15.219], [-8.128, -0.614, 16.227], [-8.128, -8.065, 16.228], [-3.774, -4.34, 16.23], [-3.77, -1.856, 16.239], [-3.769, -6.823, 16.24], [-8.1, -5.583, 16.256], [-8.1, -3.096, 16.256], [-1.403, -1.844, 17.325], [-5.745, -0.622, 17.319], [-5.745, -8.056, 17.319], [-10.068, -4.34, 17.341], [-5.735, -3.104, 17.312], [-10.075, -6.835, 17.325], [-5.735, -5.575, 17.313], [-3.362, -3.1, 18.392], [-7.699, -1.856, 18.394], [-3.367, -0.625, 18.394], [-3.361, -5.579, 18.392], [-7.692, -4.34, 18.393], [-12.039, -8.054, 18.394], [-7.699, -6.823, 18.394], [-5.319, -4.339, 19.465], [-9.66, -3.094, 19.461], [-5.325, -1.863, 19.461], [-5.324, -6.816, 19.461], [-9.66, -5.585, 19.462], [-0.99, -0.622, 19.47], [-9.662, -8.057, 19.47], [-7.28, -5.578, 20.539], [-2.944, -4.339, 20.554], [-7.28, -3.101, 20.539], [-7.282, -8.062, 20.546], [-11.616, -6.812, 20.565], [-2.943, -1.867, 20.565], [-7.282, -0.617, 20.546]]}, "structure_relaxed_in_r2scan": {"lattice_angstrom": [[-8.672, 0.0, 0.0], [-4.336, -8.672, 0.0], [-5.06, -2.196, 37.152]], "species": ["Cu", "Cu", "Cu", "Cu", "Cu", "Cu", "Cu", "Cu", "Cu", "Cu", "Cu", "Cu", "Cu", "Cu", "Cu", "Cu", "Cu", "Cu", "Cu", "Cu", "Ga", "Cu", "Cu", "Cu", "Cu", "Cu", "Cu", "Cu", "Ga", "Ga", "Ga", "Sb", "Sb", "Sb", "Sb", "Ga", "Ga", "Ga", "Ga", "Sb", "Sb", "Sb", "Sb", "Ga", "Ga", "Ga", "Ga", "Sb", "Sb", "Sb", "Sb", "Ga", "Ga", "Ga", "Ga", "Sb", "Sb", "Sb", "Sb", "Ga", "Ga", "Ga", "Ga", "Sb", "Sb", "Sb", "Sb", "Ga", "Ga", "Ga", "Ga", "Sb", "Sb", "Sb", "Sb", "Ga", "Ga", "Ga", "Ga", "Sb", "Sb", "Sb", "Sb", "Ga", "Ga", "Ga", "Ga", "Sb", "Sb", "Sb", "Sb", "Cu", "Cu", "Cu", "Cu", "Cu", "Cu", "Ga", "Cu", "Cu", "Cu", "Cu", "Cu", "Cu", "Cu", "Cu", "Cu", "Cu", "Cu", "Cu", "Cu", "Cu", "Cu", "Cu", "Cu", "Cu", "Cu", "Cu", "Cu", "Cu", "Cu", "Cu", "Cu", "Cu", "Cu", "Cu", "Cu", "Cu", "Cu", "Cu", "Cu", "Cu", "Cu", "Cu", "Cu", "Cu", "Cu", "Cu", "Cu", "Cu", "Cu", "Cu", "Cu", "Cu", "Cu", "Cu", "Cu"], "cartesian_positions_angstrom": [[-4.178, -2.154, -15.593], [-4.163, -7.11, -15.575], [-8.501, -5.865, -15.574], [-4.169, -4.622, -15.538], [-8.504, -8.356, -15.534], [-8.499, -0.911, -15.554], [-8.499, -3.39, -15.553], [-6.14, -8.342, -14.478], [-10.483, -4.641, -14.484], [-1.836, -2.155, -14.476], [-6.107, -5.878, -14.434], [-10.447, -7.106, -14.432], [-6.119, -3.376, -14.42], [-6.126, -0.937, -14.425], [-8.074, -7.137, -13.419], [-3.741, -5.849, -13.419], [-3.815, -0.934, -13.406], [-12.429, -8.348, -13.421], [-3.82, -3.382, -13.402], [-8.084, -4.64, -13.422], [-8.066, -2.156, -13.28], [-1.386, -0.911, -12.372], [-10.051, -3.41, -12.373], [-5.712, -4.652, -12.322], [-10.046, -8.344, -12.33], [-9.92, -5.85, -12.257], [-5.585, -7.141, -12.256], [-5.701, -2.161, -11.988], [-3.269, -2.167, -11.288], [-11.947, -6.916, -11.292], [-7.615, -6.087, -11.284], [-10.874, -4.479, -10.071], [-6.534, -8.525, -10.069], [-6.519, -0.413, -9.977], [-6.532, -3.91, -9.974], [-8.743, -4.281, -8.461], [-0.068, -0.064, -8.457], [-4.396, -4.365, -8.451], [-8.722, -8.645, -8.444], [-4.332, -6.538, -6.924], [-8.67, -6.469, -6.923], [-8.701, -2.172, -6.866], [-4.31, -2.168, -6.913], [-6.504, -2.168, -5.366], [-2.168, -2.168, -5.366], [-6.504, -6.504, -5.366], [-10.84, -6.504, -5.366], [-6.504, 0.0, -3.833], [-2.168, 0.0, -3.833], [-6.504, -4.336, -3.833], [-10.84, -4.336, -3.833], [-4.336, -4.336, -2.3], [-8.672, -4.336, -2.3], [0.0, 0.0, -2.3], [-4.336, 0.0, -2.3], [-4.336, -2.168, -0.766], [-8.672, -2.168, -0.766], [-4.336, -6.504, -0.766], [-8.672, -6.504, -0.766], [-10.84, -6.504, 0.766], [-6.504, -6.504, 0.766], [-6.504, -2.168, 0.766], [-2.168, -2.168, 0.766], [-10.84, -4.336, 2.3], [-6.504, -4.336, 2.3], [-6.504, 0.0, 2.3], [-2.168, 0.0, 2.3], [-4.336, 0.0, 3.833], [0.0, 0.0, 3.833], [-4.336, -4.336, 3.833], [-8.672, -4.336, 3.833], [-8.672, -6.504, 5.366], [-4.336, -6.504, 5.366], [-4.336, -2.168, 5.366], [-8.672, -2.168, 5.366], [-2.17, -2.187, 6.908], [-6.504, -2.16, 6.902], [-10.842, -6.473, 6.908], [-6.504, -6.503, 6.903], [-10.83, -8.648, 8.424], [-2.158, -0.01, 8.427], [-6.504, -4.33, 8.437], [-2.19, -4.326, 8.491], [-8.662, -8.649, 9.965], [-8.657, -0.004, 9.963], [-8.655, -4.326, 9.994], [-4.384, -4.328, 10.052], [-8.645, -6.502, 11.557], [-8.642, -2.139, 11.551], [-4.472, -2.087, 11.628], [-4.466, -6.553, 11.62], [-10.855, -6.781, 12.954], [-2.184, -1.905, 12.956], [-6.52, -8.033, 12.99], [-6.516, -0.65, 12.98], [-6.551, -3.078, 12.991], [-6.551, -5.609, 13.001], [-2.207, -4.345, 13.092], [-4.142, -8.062, 14.037], [-4.149, -0.624, 14.044], [-4.201, -3.095, 14.1], [-4.2, -5.596, 14.102], [-8.458, -4.346, 14.105], [-8.517, -1.861, 14.116], [-8.52, -6.829, 14.12], [-1.819, -0.618, 15.12], [-10.495, -8.076, 15.115], [-6.146, -4.344, 15.126], [-6.143, -1.854, 15.183], [-6.143, -6.841, 15.186], [-1.784, -3.104, 15.222], [-10.46, -5.596, 15.22], [-8.127, -0.623, 16.23], [-8.128, -8.07, 16.229], [-3.78, -4.347, 16.236], [-3.762, -1.864, 16.243], [-3.765, -6.829, 16.244], [-8.095, -5.591, 16.26], [-8.092, -3.097, 16.257], [-1.404, -1.853, 17.32], [-5.739, -0.624, 17.317], [-5.732, -8.063, 17.322], [-10.049, -4.345, 17.349], [-5.732, -3.108, 17.309], [-10.076, -6.839, 17.32], [-5.731, -5.58, 17.313], [-3.353, -3.109, 18.39], [-7.694, -1.857, 18.387], [-3.351, -0.627, 18.386], [-3.351, -5.581, 18.393], [-7.674, -4.342, 18.385], [-12.028, -8.061, 18.392], [-7.692, -6.83, 18.387], [-5.3, -4.344, 19.459], [-9.638, -3.095, 19.452], [-5.313, -1.87, 19.443], [-5.315, -6.818, 19.451], [-9.638, -5.596, 19.452], [-0.975, -0.633, 19.47], [-9.645, -8.06, 19.467], [-7.26, -5.583, 20.526], [-2.923, -4.348, 20.54], [-7.259, -3.105, 20.528], [-7.267, -8.067, 20.538], [-11.594, -6.823, 20.553], [-2.923, -1.874, 20.55], [-7.266, -0.627, 20.542]]}}, {"contact_face": "(111)", "contact_strains_percent": [2.9, -1.0], "area_angstrom2": 112.8, "formula": "Cu139Ga48Sb48", "electron_barrier_eV": 0.38, "hole_barrier_eV": 0.16, "interface_energy_J_per_m2": 0.95, "k_mesh": [4, 2, 1], "largest_force_eV_per_angstrom": 0.025, "relaxation_settled": true, "thickest_mixed_layer_angstrom": 0.1, "contact_atoms": 139, "contact_atoms_over_3.6_angstrom_from_the_semiconductors": 97, "structure_from_the_learned_potential": {"lattice_angstrom": [[8.672, 0.0, 0.0], [0.0, 13.008, 0.0], [-1.78, -5.172, 38.653]], "species": ["Cu", "Cu", "Cu", "Cu", "Cu", "Cu", "Cu", "Cu", "Cu", "Cu", "Cu", "Cu", "Cu", "Cu", "Cu", "Cu", "Cu", "Cu", "Cu", "Cu", "Cu", "Cu", "Cu", "Cu", "Cu", "Cu", "Cu", "Cu", "Cu", "Cu", "Cu", "Cu", "Cu", "Cu", "Cu", "Ga", "Cu", "Cu", "Cu", "Cu", "Ga", "Ga", "Sb", "Sb", "Sb", "Sb", "Sb", "Sb", "Ga", "Ga", "Ga", "Ga", "Ga", "Ga", "Sb", "Sb", "Sb", "Sb", "Sb", "Sb", "Ga", "Ga", "Ga", "Ga", "Ga", "Ga", "Sb", "Sb", "Sb", "Sb", "Sb", "Sb", "Ga", "Ga", "Ga", "Ga", "Ga", "Ga", "Sb", "Sb", "Sb", "Sb", "Sb", "Sb", "Ga", "Ga", "Ga", "Ga", "Ga", "Ga", "Sb", "Sb", "Sb", "Sb", "Sb", "Sb", "Ga", "Ga", "Ga", "Ga", "Ga", "Ga", "Sb", "Sb", "Sb", "Sb", "Sb", "Sb", "Ga", "Ga", "Ga", "Ga", "Ga", "Ga", "Sb", "Sb", "Sb", "Sb", "Sb", "Sb", "Ga", "Ga", "Ga", "Ga", "Ga", "Ga", "Sb", "Sb", "Sb", "Sb", "Sb", "Sb", "Ga", "Ga", "Ga", "Cu", "Cu", "Cu", "Cu", "Cu", "Cu", "Cu", "Cu", "Cu", "Cu", "Cu", "Cu", "Cu", "Cu", "Cu", "Cu", "Cu", "Cu", "Cu", "Cu", "Cu", "Cu", "Cu", "Cu", "Cu", "Cu", "Cu", "Cu", "Cu", "Cu", "Cu", "Cu", "Cu", "Cu", "Cu", "Cu", "Cu", "Cu", "Cu", "Cu", "Cu", "Cu", "Cu", "Cu", "Cu", "Cu", "Cu", "Cu", "Cu", "Cu", "Cu", "Cu", "Cu", "Cu", "Cu", "Cu", "Cu", "Cu", "Cu", "Cu", "Cu", "Cu", "Cu", "Cu", "Cu", "Cu", "Cu", "Cu", "Cu", "Cu", "Cu", "Cu", "Cu", "Cu", "Cu", "Cu", "Cu", "Cu", "Cu", "Cu", "Cu", "Cu", "Cu", "Cu", "Cu", "Cu", "Cu", "Cu", "Cu", "Cu", "Cu", "Cu", "Cu", "Cu", "Cu", "Cu", "Cu", "Cu", "Cu", "Cu"], "cartesian_positions_angstrom": [[1.721, 11.252, -14.436], [8.183, 9.92, -14.488], [8.186, 12.59, -14.447], [8.202, 4.735, -14.43], [1.708, 6.062, -14.436], [3.89, 9.936, -14.41], [1.693, 8.65, -14.45], [3.868, 4.744, -14.394], [3.872, 12.566, -14.381], [8.177, 7.362, -14.444], [6.018, 8.621, -14.459], [6.048, 11.264, -14.422], [6.032, 6.055, -14.418], [3.855, 7.346, -14.386], [1.692, 3.429, -14.385], [8.172, 2.158, -14.336], [1.691, 0.86, -14.36], [6.023, 3.437, -14.378], [3.841, 2.156, -14.311], [6.017, 0.883, -14.371], [8.836, 11.228, -12.539], [2.404, 9.912, -12.407], [2.366, 4.804, -12.398], [6.732, 4.803, -12.402], [4.532, 11.237, -12.397], [2.371, 12.528, -12.34], [6.659, 9.906, -12.443], [8.876, 8.645, -12.401], [8.863, 0.848, -12.356], [4.548, 6.05, -12.373], [6.672, 12.552, -12.371], [8.882, 3.46, -12.324], [4.546, 8.613, -12.344], [4.547, 3.481, -12.306], [4.526, 0.844, -12.304], [8.879, 6.072, -12.355], [6.717, 7.333, -12.321], [2.363, 7.335, -12.324], [6.698, 2.17, -12.19], [2.36, 2.163, -12.188], [1.417, 11.08, -10.468], [7.517, 11.104, -10.468], [2.118, 3.936, -10.067], [6.427, 3.963, -10.076], [2.235, 8.548, -10.031], [2.251, 0.629, -9.961], [6.486, 8.612, -10.057], [6.468, 0.606, -9.989], [8.691, 0.044, -8.488], [-0.059, 4.234, -8.502], [4.282, 4.3, -8.504], [8.688, 8.582, -8.483], [4.359, 8.678, -8.442], [4.358, 0.126, -8.393], [4.338, 2.233, -6.828], [4.338, 6.481, -6.94], [4.34, 10.882, -6.95], [-0.006, 2.158, -6.853], [-0.004, 6.423, -6.94], [0.004, 10.819, -6.952], [6.504, 10.84, -5.366], [6.504, 2.168, -5.366], [6.504, 6.504, -5.366], [2.168, 10.84, -5.366], [2.168, 2.168, -5.366], [2.168, 6.504, -5.366], [6.504, 13.008, -3.833], [6.504, 4.336, -3.833], [6.504, 8.672, -3.833], [2.168, 13.008, -3.833], [2.168, 4.336, -3.833], [2.168, 8.672, -3.833], [0.0, 8.672, -2.3], [0.0, 0.0, -2.3], [0.0, 4.336, -2.3], [4.336, 8.672, -2.3], [4.336, 0.0, -2.3], [4.336, 4.336, -2.3], [0.0, 10.84, -0.766], [0.0, 2.168, -0.766], [0.0, 6.504, -0.766], [4.336, 10.84, -0.766], [4.336, 2.168, -0.766], [4.336, 6.504, -0.766], [2.168, 6.504, 0.766], [2.168, 10.84, 0.766], [2.168, 2.168, 0.766], [6.504, 6.504, 0.766], [6.504, 10.84, 0.766], [6.504, 2.168, 0.766], [2.168, 8.672, 2.3], [2.168, 13.008, 2.3], [2.168, 4.336, 2.3], [6.504, 8.672, 2.3], [6.504, 13.008, 2.3], [6.504, 4.336, 2.3], [4.336, 4.336, 3.833], [4.336, 8.672, 3.833], [4.336, 0.0, 3.833], [0.0, 4.336, 3.833], [0.0, 8.672, 3.833], [0.0, 0.0, 3.833], [4.336, 6.504, 5.366], [4.336, 10.84, 5.366], [4.336, 2.168, 5.366], [0.0, 6.504, 5.366], [0.0, 10.84, 5.366], [0.0, 2.168, 5.366], [6.508, 2.167, 6.916], [6.508, 6.551, 6.9], [6.508, 10.791, 6.899], [2.175, 2.17, 6.894], [2.159, 6.482, 6.906], [2.159, 10.859, 6.907], [2.064, 8.669, 8.398], [6.534, 4.384, 8.417], [6.532, 12.958, 8.416], [2.19, 4.305, 8.461], [2.19, 0.033, 8.456], [6.465, 8.67, 8.523], [4.17, 8.668, 9.957], [4.392, 4.372, 9.969], [4.389, 12.961, 9.969], [0.003, 4.309, 9.99], [0.004, 0.023, 9.99], [8.669, 8.669, 10.132], [4.648, 2.164, 11.478], [4.154, 6.509, 11.581], [4.14, 10.826, 11.582], [8.234, 2.166, 11.591], [0.394, 6.366, 11.662], [0.387, 10.977, 11.661], [6.624, 9.949, 12.023], [6.633, 7.4, 12.021], [2.138, 2.149, 12.11], [0.916, 4.767, 13.964], [3.042, 11.282, 13.941], [3.043, 6.088, 13.936], [7.44, 6.053, 13.982], [0.914, 12.601, 13.963], [7.391, 3.471, 13.976], [5.238, 12.573, 13.995], [7.437, 11.31, 13.982], [7.39, 0.888, 13.975], [5.228, 2.18, 13.978], [5.236, 4.795, 13.985], [3.047, 8.686, 14.025], [3.069, 0.856, 14.037], [0.894, 7.4, 14.031], [0.893, 9.969, 14.034], [3.068, 3.494, 14.027], [5.187, 10.016, 14.048], [5.189, 7.355, 14.044], [7.346, 8.681, 14.089], [0.846, 2.181, 14.073], [5.887, 0.876, 16.001], [8.076, 4.761, 16.02], [5.888, 3.485, 15.997], [1.565, 6.073, 16.031], [1.536, 8.685, 16.036], [3.732, 12.557, 16.032], [8.07, 12.606, 16.022], [1.559, 11.297, 16.036], [3.734, 4.81, 16.023], [5.924, 6.087, 16.041], [5.92, 11.282, 16.049], [3.7, 9.99, 16.059], [1.567, 3.484, 16.048], [1.563, 0.875, 16.051], [3.702, 7.382, 16.052], [8.064, 7.378, 16.078], [5.856, 8.686, 16.076], [8.061, 9.99, 16.08], [3.741, 2.179, 16.063], [8.045, 2.18, 16.072], [6.563, 7.39, 18.104], [2.218, 7.389, 18.093], [0.058, 8.685, 18.119], [6.559, 9.983, 18.112], [4.377, 8.686, 18.11], [2.212, 9.984, 18.099], [0.059, 11.298, 18.095], [6.568, 12.593, 18.08], [4.398, 11.28, 18.092], [2.232, 12.582, 18.091], [0.067, 0.876, 18.098], [6.556, 2.179, 18.071], [4.401, 0.862, 18.075], [2.238, 2.179, 18.09], [0.072, 3.482, 18.093], [6.574, 4.775, 18.069], [4.404, 3.494, 18.072], [2.242, 4.786, 18.086], [0.068, 6.071, 18.087], [4.405, 6.093, 18.08], [7.23, 8.688, 20.162], [2.887, 8.688, 20.164], [0.723, 9.988, 20.169], [7.232, 11.287, 20.151], [5.054, 9.987, 20.153], [2.894, 11.282, 20.152], [0.736, 12.582, 20.155], [7.24, 0.877, 20.131], [5.069, 12.58, 20.142], [2.906, 0.87, 20.132], [0.743, 2.179, 20.144], [7.245, 3.477, 20.12], [5.068, 2.171, 20.114], [2.912, 3.482, 20.134], [0.749, 4.782, 20.142], [7.243, 6.085, 20.129], [5.075, 4.789, 20.117], [2.909, 6.092, 20.138], [0.734, 7.384, 20.159], [5.064, 7.392, 20.149], [7.892, 9.983, 22.228], [3.55, 9.988, 22.225], [1.403, 11.279, 22.226], [7.912, 12.581, 22.198], [5.732, 11.272, 22.203], [3.576, 12.576, 22.204], [1.423, 0.875, 22.191], [7.91, 2.175, 22.176], [5.745, 0.873, 22.178], [3.571, 2.166, 22.176], [1.421, 3.476, 22.195], [7.919, 4.785, 22.163], [5.736, 3.473, 22.137], [3.586, 4.789, 22.18], [1.427, 6.084, 22.199], [7.915, 7.391, 22.2], [5.748, 6.092, 22.169], [3.575, 7.397, 22.213], [1.399, 8.694, 22.24], [5.727, 8.707, 22.206]]}, "structure_relaxed_in_r2scan": {"lattice_angstrom": [[8.672, 0.0, 0.0], [0.0, 13.008, 0.0], [-1.8, -5.183, 38.667]], "species": ["Cu", "Cu", "Cu", "Cu", "Cu", "Cu", "Cu", "Cu", "Cu", "Cu", "Cu", "Cu", "Cu", "Cu", "Cu", "Cu", "Cu", "Cu", "Cu", "Cu", "Cu", "Cu", "Cu", "Cu", "Cu", "Cu", "Cu", "Cu", "Cu", "Cu", "Cu", "Cu", "Cu", "Cu", "Cu", "Ga", "Cu", "Cu", "Cu", "Cu", "Ga", "Ga", "Sb", "Sb", "Sb", "Sb", "Sb", "Sb", "Ga", "Ga", "Ga", "Ga", "Ga", "Ga", "Sb", "Sb", "Sb", "Sb", "Sb", "Sb", "Ga", "Ga", "Ga", "Ga", "Ga", "Ga", "Sb", "Sb", "Sb", "Sb", "Sb", "Sb", "Ga", "Ga", "Ga", "Ga", "Ga", "Ga", "Sb", "Sb", "Sb", "Sb", "Sb", "Sb", "Ga", "Ga", "Ga", "Ga", "Ga", "Ga", "Sb", "Sb", "Sb", "Sb", "Sb", "Sb", "Ga", "Ga", "Ga", "Ga", "Ga", "Ga", "Sb", "Sb", "Sb", "Sb", "Sb", "Sb", "Ga", "Ga", "Ga", "Ga", "Ga", "Ga", "Sb", "Sb", "Sb", "Sb", "Sb", "Sb", "Ga", "Ga", "Ga", "Ga", "Ga", "Ga", "Sb", "Sb", "Sb", "Sb", "Sb", "Sb", "Ga", "Ga", "Ga", "Cu", "Cu", "Cu", "Cu", "Cu", "Cu", "Cu", "Cu", "Cu", "Cu", "Cu", "Cu", "Cu", "Cu", "Cu", "Cu", "Cu", "Cu", "Cu", "Cu", "Cu", "Cu", "Cu", "Cu", "Cu", "Cu", "Cu", "Cu", "Cu", "Cu", "Cu", "Cu", "Cu", "Cu", "Cu", "Cu", "Cu", "Cu", "Cu", "Cu", "Cu", "Cu", "Cu", "Cu", "Cu", "Cu", "Cu", "Cu", "Cu", "Cu", "Cu", "Cu", "Cu", "Cu", "Cu", "Cu", "Cu", "Cu", "Cu", "Cu", "Cu", "Cu", "Cu", "Cu", "Cu", "Cu", "Cu", "Cu", "Cu", "Cu", "Cu", "Cu", "Cu", "Cu", "Cu", "Cu", "Cu", "Cu", "Cu", "Cu", "Cu", "Cu", "Cu", "Cu", "Cu", "Cu", "Cu", "Cu", "Cu", "Cu", "Cu", "Cu", "Cu", "Cu", "Cu", "Cu", "Cu", "Cu", "Cu", "Cu"], "cartesian_positions_angstrom": [[1.726, 11.248, -14.436], [8.184, 9.921, -14.5], [8.187, 12.596, -14.457], [8.197, 4.737, -14.449], [1.71, 6.059, -14.444], [3.894, 9.934, -14.423], [1.699, 8.648, -14.46], [3.873, 4.754, -14.407], [3.871, 12.57, -14.399], [8.185, 7.367, -14.453], [6.02, 8.621, -14.466], [6.05, 11.262, -14.429], [6.031, 6.054, -14.432], [3.857, 7.347, -14.398], [1.696, 3.429, -14.394], [8.174, 2.152, -14.353], [1.689, 0.863, -14.38], [6.026, 3.436, -14.384], [3.839, 2.156, -14.338], [6.011, 0.885, -14.389], [8.832, 11.222, -12.56], [2.407, 9.909, -12.42], [2.374, 4.795, -12.402], [6.719, 4.799, -12.411], [4.53, 11.234, -12.414], [2.37, 12.532, -12.355], [6.651, 9.896, -12.46], [8.871, 8.647, -12.414], [8.86, 0.854, -12.366], [4.543, 6.049, -12.37], [6.664, 12.561, -12.392], [8.869, 3.461, -12.359], [4.538, 8.614, -12.361], [4.538, 3.475, -12.332], [4.519, 0.848, -12.327], [8.873, 6.06, -12.35], [6.705, 7.326, -12.333], [2.37, 7.326, -12.332], [6.692, 2.162, -12.209], [2.355, 2.156, -12.214], [1.412, 11.061, -10.493], [7.499, 11.096, -10.501], [2.132, 3.934, -10.071], [6.426, 3.982, -10.087], [2.219, 8.529, -10.039], [2.23, 0.629, -9.982], [6.507, 8.597, -10.066], [6.482, 0.613, -10.005], [8.687, 0.043, -8.46], [-0.054, 4.24, -8.52], [4.292, 4.308, -8.495], [8.688, 8.579, -8.46], [4.365, 8.699, -8.452], [4.359, 0.115, -8.417], [4.337, 2.225, -6.841], [4.338, 6.5, -6.94], [4.34, 10.887, -6.94], [-0.004, 2.172, -6.852], [-0.004, 6.417, -6.927], [0.004, 10.815, -6.927], [6.504, 10.84, -5.366], [6.504, 2.168, -5.366], [6.504, 6.504, -5.366], [2.168, 10.84, -5.366], [2.168, 2.168, -5.366], [2.168, 6.504, -5.366], [6.504, 13.008, -3.833], [6.504, 4.336, -3.833], [6.504, 8.672, -3.833], [2.168, 13.008, -3.833], [2.168, 4.336, -3.833], [2.168, 8.672, -3.833], [0.0, 8.672, -2.3], [0.0, 0.0, -2.3], [0.0, 4.336, -2.3], [4.336, 8.672, -2.3], [4.336, 0.0, -2.3], [4.336, 4.336, -2.3], [0.0, 10.84, -0.766], [0.0, 2.168, -0.766], [0.0, 6.504, -0.766], [4.336, 10.84, -0.766], [4.336, 2.168, -0.766], [4.336, 6.504, -0.766], [2.168, 6.504, 0.766], [2.168, 10.84, 0.766], [2.168, 2.168, 0.766], [6.504, 6.504, 0.766], [6.504, 10.84, 0.766], [6.504, 2.168, 0.766], [2.168, 8.672, 2.3], [2.168, 13.008, 2.3], [2.168, 4.336, 2.3], [6.504, 8.672, 2.3], [6.504, 13.008, 2.3], [6.504, 4.336, 2.3], [4.336, 4.336, 3.833], [4.336, 8.672, 3.833], [4.336, 0.0, 3.833], [0.0, 4.336, 3.833], [0.0, 8.672, 3.833], [0.0, 0.0, 3.833], [4.336, 6.504, 5.366], [4.336, 10.84, 5.366], [4.336, 2.168, 5.366], [0.0, 6.504, 5.366], [0.0, 10.84, 5.366], [0.0, 2.168, 5.366], [6.51, 2.172, 6.916], [6.507, 6.559, 6.894], [6.507, 10.793, 6.895], [2.175, 2.171, 6.893], [2.159, 6.478, 6.902], [2.159, 10.872, 6.904], [2.058, 8.674, 8.382], [6.542, 4.39, 8.408], [6.537, 12.964, 8.41], [2.191, 4.312, 8.457], [2.186, 0.033, 8.461], [6.461, 8.676, 8.506], [4.167, 8.675, 9.951], [4.4, 4.385, 9.96], [4.395, 12.964, 9.963], [0.007, 4.324, 9.997], [-0.002, 0.031, 9.999], [8.666, 8.676, 10.122], [4.659, 2.172, 11.476], [4.152, 6.517, 11.586], [4.136, 10.834, 11.587], [8.205, 2.184, 11.601], [0.422, 6.39, 11.672], [0.414, 10.976, 11.671], [6.63, 9.977, 12.042], [6.638, 7.402, 12.041], [2.138, 2.188, 12.126], [0.919, 4.759, 13.966], [3.044, 11.286, 13.944], [3.045, 6.078, 13.935], [7.437, 6.049, 13.98], [0.917, 12.602, 13.978], [7.394, 3.476, 13.983], [5.238, 12.584, 14.0], [7.432, 11.317, 13.987], [7.393, 0.882, 13.98], [5.225, 2.18, 13.984], [5.238, 4.785, 13.986], [3.047, 8.686, 14.026], [3.07, 0.856, 14.04], [0.893, 7.403, 14.043], [0.892, 9.968, 14.041], [3.072, 3.504, 14.041], [5.181, 10.014, 14.058], [5.185, 7.358, 14.062], [7.353, 8.689, 14.101], [0.85, 2.181, 14.086], [5.895, 0.879, 16.012], [8.083, 4.76, 16.022], [5.89, 3.483, 16.009], [1.571, 6.069, 16.04], [1.54, 8.685, 16.046], [3.741, 12.56, 16.034], [8.078, 12.606, 16.028], [1.567, 11.287, 16.046], [3.744, 4.806, 16.036], [5.929, 6.083, 16.042], [5.927, 11.274, 16.052], [3.702, 9.988, 16.067], [1.572, 3.487, 16.06], [1.572, 0.873, 16.057], [3.702, 7.377, 16.056], [8.064, 7.377, 16.077], [5.86, 8.69, 16.086], [8.062, 9.989, 16.089], [3.744, 2.178, 16.079], [8.05, 2.177, 16.081], [6.567, 7.39, 18.11], [2.22, 7.391, 18.104], [0.06, 8.681, 18.126], [6.567, 9.978, 18.134], [4.383, 8.681, 18.118], [2.218, 9.977, 18.118], [0.064, 11.297, 18.097], [6.567, 12.59, 18.08], [4.408, 11.28, 18.094], [2.235, 12.579, 18.09], [0.072, 0.87, 18.103], [6.562, 2.179, 18.086], [4.405, 0.856, 18.085], [2.238, 2.174, 18.105], [0.078, 3.482, 18.1], [6.575, 4.774, 18.078], [4.405, 3.492, 18.087], [2.242, 4.782, 18.098], [0.069, 6.072, 18.087], [4.415, 6.092, 18.086], [7.238, 8.679, 20.174], [2.898, 8.68, 20.176], [0.724, 9.99, 20.174], [7.233, 11.288, 20.151], [5.056, 9.986, 20.159], [2.9, 11.282, 20.147], [0.736, 12.576, 20.162], [7.242, 0.872, 20.128], [5.07, 12.575, 20.152], [2.908, 0.863, 20.134], [0.739, 2.175, 20.146], [7.246, 3.473, 20.129], [5.066, 2.168, 20.123], [2.912, 3.478, 20.145], [0.745, 4.779, 20.148], [7.244, 6.085, 20.133], [5.076, 4.784, 20.129], [2.915, 6.09, 20.133], [0.735, 7.374, 20.163], [5.07, 7.386, 20.157], [7.882, 9.98, 22.225], [3.541, 9.985, 22.224], [1.395, 11.274, 22.225], [7.901, 12.575, 22.204], [5.724, 11.263, 22.205], [3.566, 12.572, 22.205], [1.414, 0.87, 22.189], [7.899, 2.168, 22.177], [5.742, 0.87, 22.177], [3.559, 2.158, 22.182], [1.407, 3.472, 22.192], [7.905, 4.781, 22.173], [5.727, 3.464, 22.143], [3.574, 4.783, 22.183], [1.418, 6.076, 22.195], [7.906, 7.381, 22.214], [5.742, 6.086, 22.172], [3.569, 7.385, 22.22], [1.392, 8.685, 22.228], [5.722, 8.701, 22.202]]}}, {"contact_face": "(100)", "contact_strains_percent": [6.3, 6.3], "area_angstrom2": 94.0, "formula": "Cu98Ga40Sb35", "electron_barrier_eV": 0.34, "hole_barrier_eV": 0.2, "interface_energy_J_per_m2": 0.96, "rough_electron_barriers_at_the_semiconductors_upper_and_lower_faces_from_the_field_in_its_middle_eV": [0.26, 0.41], "depth_of_the_deepest_atom_whose_bonding_differs_from_the_bulks_angstrom": 4.6, "k_mesh": [4, 4, 1], "largest_force_eV_per_angstrom": 0.026, "relaxation_settled": true, "thickest_mixed_layer_angstrom": 1.8, "contact_atoms": 98, "contact_atoms_over_3.6_angstrom_from_the_semiconductors": 45, "structure_from_the_learned_potential": {"lattice_angstrom": [[4.336, 8.672, 0.0], [-8.672, 4.336, 0.0], [-1.314, 0.105, 34.391]], "species": ["Cu", "Cu", "Cu", "Cu", "Cu", "Cu", "Cu", "Cu", "Cu", "Cu", "Cu", "Cu", "Cu", "Cu", "Cu", "Cu", "Cu", "Cu", "Cu", "Cu", "Cu", "Cu", "Cu", "Cu", "Cu", "Cu", "Ga", "Cu", "Cu", "Ga", "Ga", "Cu", "Cu", "Cu", "Cu", "Ga", "Cu", "Cu", "Cu", "Ga", "Sb", "Sb", "Sb", "Sb", "Sb", "Ga", "Ga", "Ga", "Ga", "Ga", "Sb", "Sb", "Sb", "Sb", "Sb", "Ga", "Ga", "Ga", "Ga", "Ga", "Sb", "Sb", "Sb", "Sb", "Sb", "Ga", "Ga", "Ga", "Ga", "Ga", "Sb", "Sb", "Sb", "Sb", "Sb", "Ga", "Ga", "Ga", "Ga", "Ga", "Sb", "Sb", "Sb", "Sb", "Sb", "Ga", "Ga", "Ga", "Ga", "Ga", "Sb", "Sb", "Sb", "Sb", "Sb", "Ga", "Ga", "Ga", "Ga", "Ga", "Sb", "Sb", "Sb", "Sb", "Sb", "Cu", "Cu", "Cu", "Cu", "Ga", "Cu", "Cu", "Cu", "Ga", "Cu", "Ga", "Cu", "Cu", "Ga", "Cu", "Ga", "Cu", "Cu", "Cu", "Cu", "Cu", "Cu", "Cu", "Cu", "Cu", "Cu", "Cu", "Cu", "Cu", "Cu", "Cu", "Cu", "Cu", "Cu", "Cu", "Cu", "Cu", "Cu", "Cu", "Cu", "Cu", "Cu", "Cu", "Cu", "Cu", "Cu", "Cu", "Cu", "Cu", "Cu", "Cu", "Cu", "Cu", "Cu", "Cu", "Cu", "Cu", "Cu", "Cu", "Cu", "Cu", "Cu", "Cu", "Cu", "Cu", "Cu", "Cu", "Cu"], "cartesian_positions_angstrom": [[-4.924, 11.75, -15.516], [1.416, 6.125, -15.516], [0.412, 2.475, -15.468], [-3.292, 3.434, -15.467], [-3.515, 9.442, -15.484], [-1.216, 10.751, -15.471], [0.066, 8.453, -15.471], [-4.56, 5.737, -15.44], [-0.906, 4.802, -15.462], [-2.176, 7.12, -15.452], [-5.895, 8.088, -15.45], [-1.997, 1.093, -15.445], [-6.868, 4.414, -15.432], [-0.124, 0.576, -13.949], [-6.425, 6.275, -13.87], [-5.412, 9.953, -13.901], [-3.978, 7.642, -13.875], [-3.01, 11.234, -13.873], [-1.496, 2.947, -13.876], [0.949, 4.357, -13.856], [1.861, 7.892, -13.847], [-2.712, 5.28, -13.826], [0.486, 10.242, -13.743], [-0.356, 6.624, -13.755], [-1.697, 8.907, -13.732], [-5.043, 3.886, -13.723], [0.285, 2.424, -12.324], [-5.849, 8.163, -12.303], [-7.026, 4.436, -12.283], [-4.86, 11.743, -12.29], [-4.505, 5.907, -12.25], [-1.92, 1.089, -12.241], [-3.62, 9.47, -12.232], [-0.815, 4.74, -12.239], [0.114, 8.406, -12.042], [-3.252, 3.244, -12.038], [-2.152, 6.931, -11.953], [1.55, 6.158, -11.98], [-1.384, 10.803, -11.925], [-6.502, 6.35, -10.676], [-2.088, 8.846, -10.181], [2.178, 8.335, -10.134], [-2.271, 4.859, -10.07], [2.146, 4.581, -9.89], [-6.473, 3.813, -9.831], [0.021, 8.657, -8.518], [-4.258, 8.744, -8.484], [-0.116, 4.355, -8.464], [4.286, 8.57, -8.44], [-4.309, 4.381, -8.39], [0.047, 10.826, -6.922], [-4.338, 6.568, -6.912], [-4.337, 10.815, -6.842], [-0.022, 2.144, -6.963], [-0.019, 6.518, -6.906], [2.168, 6.504, -5.366], [-2.168, 2.168, -5.366], [-2.168, 6.504, -5.366], [-2.168, 10.84, -5.366], [-6.504, 6.504, -5.366], [2.168, 8.672, -3.833], [-2.168, 4.336, -3.833], [-2.168, 8.672, -3.833], [-6.504, 4.336, -3.833], [-6.504, 8.672, -3.833], [-4.336, 8.672, -2.3], [0.0, 0.0, -2.3], [0.0, 4.336, -2.3], [0.0, 8.672, -2.3], [-4.336, 4.336, -2.3], [-4.336, 10.84, -0.766], [0.0, 2.168, -0.766], [0.0, 6.504, -0.766], [0.0, 10.84, -0.766], [-4.336, 6.504, -0.766], [-2.168, 6.504, 0.766], [-2.168, 10.84, 0.766], [-6.504, 6.504, 0.766], [2.168, 6.504, 0.766], [-2.168, 2.168, 0.766], [-2.168, 8.672, 2.3], [-6.504, 4.336, 2.3], [-6.504, 8.672, 2.3], [2.168, 8.672, 2.3], [-2.168, 4.336, 2.3], [0.0, 4.336, 3.833], [0.0, 8.672, 3.833], [-4.336, 4.336, 3.833], [-4.336, 8.672, 3.833], [0.0, 0.0, 3.833], [0.0, 6.504, 5.366], [0.0, 10.84, 5.366], [-4.336, 6.504, 5.366], [-4.336, 10.84, 5.366], [0.0, 2.168, 5.366], [-6.502, 6.582, 6.892], [2.185, 6.44, 6.953], [-2.186, 2.16, 6.903], [-2.158, 6.558, 6.894], [-2.15, 10.834, 6.928], [-7.218, 4.529, 8.418], [1.948, 8.641, 8.5], [-2.305, 4.403, 8.518], [1.746, 4.305, 8.58], [-1.501, 8.494, 8.669], [-0.831, 2.287, 9.158], [-4.688, 3.68, 9.256], [-2.42, 10.844, 9.344], [-0.348, 4.385, 10.5], [-5.316, 7.867, 10.691], [0.534, 8.057, 10.682], [-1.698, 6.717, 10.727], [1.902, 5.765, 10.793], [-4.433, 11.31, 10.812], [-2.709, 2.988, 10.81], [-3.992, 5.439, 10.823], [-3.038, 9.006, 10.818], [2.9, 9.254, 10.833], [0.872, 1.922, 10.865], [-6.424, 4.1, 10.918], [-0.593, 10.426, 10.939], [0.094, 6.19, 12.395], [-2.118, 4.889, 12.415], [1.396, 3.887, 12.411], [-0.916, 2.554, 12.425], [-5.892, 5.97, 12.43], [-3.511, 7.237, 12.446], [2.393, 7.501, 12.472], [-4.915, 9.525, 12.483], [-1.18, 8.513, 12.492], [-2.559, 10.86, 12.489], [-4.504, 3.625, 12.493], [1.146, 9.837, 12.511], [-8.291, 4.484, 12.528], [-6.384, 4.071, 14.045], [-2.697, 3.067, 14.08], [-3.054, 9.043, 14.091], [-4.023, 5.425, 14.089], [1.921, 5.684, 14.107], [-0.373, 4.368, 14.106], [0.924, 2.061, 14.09], [-1.699, 6.69, 14.111], [-0.7, 10.396, 14.095], [2.942, 9.371, 14.109], [0.62, 8.006, 14.122], [-5.407, 7.71, 14.105], [-4.426, 11.347, 14.133], [-4.55, 3.57, 15.68], [-5.897, 5.871, 15.696], [-8.226, 4.55, 15.691], [-0.896, 2.535, 15.729], [-2.219, 4.865, 15.721], [-3.558, 7.218, 15.702], [-4.898, 9.525, 15.717], [1.453, 3.848, 15.732], [0.124, 6.19, 15.729], [-1.216, 8.555, 15.682], [-2.551, 10.902, 15.671], [2.445, 7.54, 15.736], [1.13, 9.894, 15.698], [-4.057, 5.385, 17.321], [-5.371, 7.683, 17.345], [0.952, 2.019, 17.341], [-0.383, 4.368, 17.325], [-1.723, 6.723, 17.291], [-3.041, 9.054, 17.277], [-4.369, 11.39, 17.309], [1.964, 5.675, 17.326], [0.598, 8.068, 17.299], [-0.728, 10.392, 17.279], [-6.396, 4.04, 17.3], [2.948, 9.389, 17.358], [-2.746, 3.041, 17.341]]}, "structure_relaxed_in_r2scan": {"lattice_angstrom": [[4.336, 8.672, 0.0], [-8.672, 4.336, 0.0], [-1.331, 0.103, 34.387]], "species": ["Cu", "Cu", "Cu", "Cu", "Cu", "Cu", "Cu", "Cu", "Cu", "Cu", "Cu", "Cu", "Cu", "Cu", "Cu", "Cu", "Cu", "Cu", "Cu", "Cu", "Cu", "Cu", "Cu", "Cu", "Cu", "Cu", "Ga", "Cu", "Cu", "Ga", "Ga", "Cu", "Cu", "Cu", "Cu", "Ga", "Cu", "Cu", "Cu", "Ga", "Sb", "Sb", "Sb", "Sb", "Sb", "Ga", "Ga", "Ga", "Ga", "Ga", "Sb", "Sb", "Sb", "Sb", "Sb", "Ga", "Ga", "Ga", "Ga", "Ga", "Sb", "Sb", "Sb", "Sb", "Sb", "Ga", "Ga", "Ga", "Ga", "Ga", "Sb", "Sb", "Sb", "Sb", "Sb", "Ga", "Ga", "Ga", "Ga", "Ga", "Sb", "Sb", "Sb", "Sb", "Sb", "Ga", "Ga", "Ga", "Ga", "Ga", "Sb", "Sb", "Sb", "Sb", "Sb", "Ga", "Ga", "Ga", "Ga", "Ga", "Sb", "Sb", "Sb", "Sb", "Sb", "Cu", "Cu", "Cu", "Cu", "Ga", "Cu", "Cu", "Cu", "Ga", "Cu", "Ga", "Cu", "Cu", "Ga", "Cu", "Ga", "Cu", "Cu", "Cu", "Cu", "Cu", "Cu", "Cu", "Cu", "Cu", "Cu", "Cu", "Cu", "Cu", "Cu", "Cu", "Cu", "Cu", "Cu", "Cu", "Cu", "Cu", "Cu", "Cu", "Cu", "Cu", "Cu", "Cu", "Cu", "Cu", "Cu", "Cu", "Cu", "Cu", "Cu", "Cu", "Cu", "Cu", "Cu", "Cu", "Cu", "Cu", "Cu", "Cu", "Cu", "Cu", "Cu", "Cu", "Cu", "Cu", "Cu", "Cu", "Cu"], "cartesian_positions_angstrom": [[-4.907, 11.744, -15.522], [1.416, 6.122, -15.519], [0.407, 2.46, -15.46], [-3.285, 3.441, -15.462], [-3.493, 9.439, -15.483], [-1.194, 10.754, -15.458], [0.078, 8.46, -15.467], [-4.568, 5.735, -15.44], [-0.913, 4.797, -15.452], [-2.164, 7.132, -15.444], [-5.891, 8.092, -15.45], [-1.982, 1.088, -15.444], [-6.848, 4.407, -15.43], [-0.11, 0.55, -13.95], [-6.421, 6.285, -13.876], [-5.406, 9.947, -13.911], [-3.976, 7.642, -13.876], [-2.988, 11.23, -13.869], [-1.504, 2.942, -13.875], [0.956, 4.356, -13.862], [1.873, 7.884, -13.854], [-2.716, 5.289, -13.835], [0.516, 10.244, -13.739], [-0.351, 6.626, -13.76], [-1.684, 8.916, -13.724], [-5.035, 3.897, -13.704], [0.286, 2.417, -12.327], [-5.851, 8.175, -12.293], [-7.027, 4.451, -12.267], [-4.833, 11.715, -12.281], [-4.496, 5.921, -12.236], [-1.892, 1.07, -12.23], [-3.606, 9.448, -12.245], [-0.804, 4.733, -12.248], [0.118, 8.4, -12.055], [-3.26, 3.215, -11.996], [-2.144, 6.948, -11.968], [1.557, 6.138, -11.99], [-1.373, 10.824, -11.92], [-6.474, 6.351, -10.671], [-2.081, 8.856, -10.2], [2.174, 8.316, -10.127], [-2.285, 4.871, -10.078], [2.122, 4.581, -9.89], [-6.492, 3.814, -9.823], [0.02, 8.651, -8.508], [-4.254, 8.75, -8.5], [-0.146, 4.331, -8.467], [4.276, 8.581, -8.424], [-4.319, 4.386, -8.38], [0.036, 10.826, -6.921], [-4.339, 6.578, -6.911], [-4.339, 10.816, -6.841], [-0.025, 2.141, -6.941], [-0.017, 6.504, -6.908], [2.168, 6.504, -5.366], [-2.168, 2.168, -5.366], [-2.168, 6.504, -5.366], [-2.168, 10.84, -5.366], [-6.504, 6.504, -5.366], [2.168, 8.672, -3.833], [-2.168, 4.336, -3.833], [-2.168, 8.672, -3.833], [-6.504, 4.336, -3.833], [-6.504, 8.672, -3.833], [-4.336, 8.672, -2.3], [0.0, 0.0, -2.3], [0.0, 4.336, -2.3], [0.0, 8.672, -2.3], [-4.336, 4.336, -2.3], [-4.336, 10.84, -0.766], [0.0, 2.168, -0.766], [0.0, 6.504, -0.766], [0.0, 10.84, -0.766], [-4.336, 6.504, -0.766], [-2.168, 6.504, 0.766], [-2.168, 10.84, 0.766], [-6.504, 6.504, 0.766], [2.168, 6.504, 0.766], [-2.168, 2.168, 0.766], [-2.168, 8.672, 2.3], [-6.504, 4.336, 2.3], [-6.504, 8.672, 2.3], [2.168, 8.672, 2.3], [-2.168, 4.336, 2.3], [0.0, 4.336, 3.833], [0.0, 8.672, 3.833], [-4.336, 4.336, 3.833], [-4.336, 8.672, 3.833], [0.0, 0.0, 3.833], [0.0, 6.504, 5.366], [0.0, 10.84, 5.366], [-4.336, 6.504, 5.366], [-4.336, 10.84, 5.366], [0.0, 2.168, 5.366], [-6.491, 6.58, 6.888], [2.185, 6.444, 6.971], [-2.181, 2.174, 6.897], [-2.159, 6.556, 6.892], [-2.146, 10.847, 6.91], [-7.183, 4.508, 8.411], [1.92, 8.665, 8.511], [-2.324, 4.395, 8.516], [1.732, 4.288, 8.614], [-1.498, 8.48, 8.69], [-0.856, 2.28, 9.153], [-4.679, 3.693, 9.268], [-2.415, 10.835, 9.328], [-0.39, 4.387, 10.516], [-5.309, 7.864, 10.694], [0.523, 8.056, 10.717], [-1.711, 6.717, 10.756], [1.882, 5.782, 10.813], [-4.421, 11.304, 10.808], [-2.718, 3.021, 10.832], [-4.021, 5.452, 10.836], [-3.037, 9.016, 10.828], [2.88, 9.256, 10.838], [0.845, 1.904, 10.849], [-6.42, 4.099, 10.919], [-0.582, 10.438, 10.92], [0.081, 6.177, 12.408], [-2.137, 4.897, 12.442], [1.38, 3.879, 12.422], [-0.925, 2.56, 12.438], [-5.94, 5.972, 12.452], [-3.523, 7.25, 12.463], [2.402, 7.497, 12.485], [-4.932, 9.522, 12.496], [-1.177, 8.533, 12.514], [-2.544, 10.863, 12.509], [-4.517, 3.64, 12.517], [1.143, 9.837, 12.512], [-8.298, 4.476, 12.524], [-6.398, 4.083, 14.055], [-2.704, 3.068, 14.084], [-3.063, 9.042, 14.09], [-4.045, 5.44, 14.1], [1.911, 5.679, 14.114], [-0.382, 4.361, 14.114], [0.901, 2.055, 14.105], [-1.713, 6.694, 14.113], [-0.69, 10.411, 14.106], [2.936, 9.372, 14.11], [0.626, 7.995, 14.123], [-5.425, 7.71, 14.114], [-4.417, 11.345, 14.136], [-4.557, 3.578, 15.678], [-5.909, 5.876, 15.709], [-8.236, 4.551, 15.696], [-0.914, 2.539, 15.737], [-2.23, 4.868, 15.72], [-3.567, 7.225, 15.708], [-4.903, 9.522, 15.722], [1.44, 3.843, 15.744], [0.109, 6.187, 15.725], [-1.218, 8.554, 15.67], [-2.545, 10.902, 15.668], [2.447, 7.531, 15.737], [1.126, 9.892, 15.7], [-4.066, 5.394, 17.325], [-5.377, 7.68, 17.354], [0.932, 2.017, 17.343], [-0.402, 4.364, 17.334], [-1.734, 6.723, 17.3], [-3.036, 9.061, 17.268], [-4.362, 11.385, 17.306], [1.954, 5.67, 17.327], [0.59, 8.066, 17.293], [-0.732, 10.393, 17.278], [-6.399, 4.036, 17.298], [2.946, 9.384, 17.355], [-2.765, 3.042, 17.341]]}}, {"contact_face": "(100)", "contact_strains_percent": [-4.2, -4.2], "area_angstrom2": 94.0, "formula": "Cu107Ga43Sb40", "electron_barrier_eV": 0.39, "hole_barrier_eV": 0.15, "interface_energy_J_per_m2": 1.02, "rough_electron_barriers_at_the_semiconductors_upper_and_lower_faces_from_the_field_in_its_middle_eV": [0.31, 0.47], "k_mesh": [4, 4, 1], "largest_force_eV_per_angstrom": 0.027, "relaxation_settled": true, "thickest_mixed_layer_angstrom": 1.7, "contact_atoms": 107, "contact_atoms_over_3.6_angstrom_from_the_semiconductors": 60, "structure_from_the_learned_potential": {"lattice_angstrom": [[4.336, 8.672, 0.0], [-8.672, 4.336, 0.0], [0.629, -1.025, 37.892]], "species": ["Cu", "Cu", "Cu", "Cu", "Cu", "Cu", "Cu", "Cu", "Cu", "Cu", "Cu", "Cu", "Cu", "Cu", "Cu", "Cu", "Cu", "Cu", "Ga", "Cu", "Ga", "Ga", "Ga", "Cu", "Cu", "Cu", "Cu", "Cu", "Ga", "Cu", "Cu", "Cu", "Sb", "Sb", "Sb", "Sb", "Sb", "Ga", "Ga", "Ga", "Ga", "Ga", "Sb", "Sb", "Sb", "Sb", "Sb", "Ga", "Ga", "Ga", "Ga", "Ga", "Sb", "Sb", "Sb", "Sb", "Sb", "Ga", "Ga", "Ga", "Ga", "Ga", "Sb", "Sb", "Sb", "Sb", "Sb", "Ga", "Ga", "Ga", "Ga", "Ga", "Sb", "Sb", "Sb", "Sb", "Sb", "Ga", "Ga", "Ga", "Ga", "Ga", "Sb", "Sb", "Sb", "Sb", "Sb", "Ga", "Ga", "Ga", "Ga", "Ga", "Sb", "Sb", "Sb", "Sb", "Sb", "Ga", "Ga", "Ga", "Ga", "Ga", "Sb", "Sb", "Sb", "Sb", "Sb", "Ga", "Cu", "Ga", "Cu", "Cu", "Cu", "Cu", "Cu", "Cu", "Cu", "Cu", "Cu", "Ga", "Cu", "Cu", "Cu", "Cu", "Cu", "Cu", "Cu", "Cu", "Cu", "Cu", "Cu", "Cu", "Cu", "Cu", "Cu", "Cu", "Cu", "Cu", "Cu", "Cu", "Cu", "Cu", "Cu", "Cu", "Cu", "Cu", "Cu", "Cu", "Cu", "Cu", "Cu", "Cu", "Cu", "Cu", "Cu", "Cu", "Cu", "Cu", "Cu", "Cu", "Cu", "Cu", "Cu", "Cu", "Cu", "Cu", "Cu", "Cu", "Cu", "Cu", "Cu", "Cu", "Cu", "Cu", "Cu", "Cu", "Cu", "Cu", "Cu", "Cu", "Cu", "Cu", "Cu", "Cu", "Cu", "Cu", "Cu", "Cu", "Cu", "Cu"], "cartesian_positions_angstrom": [[-5.94, 8.055, -14.449], [0.471, 4.68, -14.345], [1.048, 7.117, -14.307], [-0.082, 9.631, -14.362], [-4.086, 12.573, -14.227], [-1.944, 5.256, -14.188], [-2.157, 11.005, -14.275], [-5.463, 10.425, -14.272], [-3.492, 8.942, -14.377], [-2.918, 2.964, -14.114], [-1.391, 7.616, -14.184], [-5.034, 4.325, -14.22], [2.35, 9.174, -13.923], [-0.518, 2.48, -14.263], [-6.92, 5.876, -14.137], [-3.978, 6.583, -13.88], [-1.05, 3.865, -12.354], [0.516, 8.534, -12.253], [-0.213, 6.158, -12.435], [-2.066, 9.118, -12.393], [-4.735, 2.352, -12.412], [-0.055, 1.273, -12.227], [-3.996, 10.872, -12.425], [1.386, 3.445, -12.374], [-6.708, 4.061, -12.343], [-4.821, 8.555, -12.293], [-3.542, 4.511, -12.297], [-2.58, 6.668, -11.733], [-5.41, 6.181, -11.895], [2.205, 6.494, -11.898], [-2.41, 1.983, -11.662], [-2.206, 10.874, -10.709], [2.194, 8.533, -10.173], [2.181, 4.525, -10.134], [-2.203, 4.359, -10.061], [-2.159, 8.46, -9.884], [-6.46, 4.561, -9.8], [0.012, 4.361, -8.53], [-4.392, 8.668, -8.464], [0.098, 8.611, -8.475], [4.267, 8.714, -8.443], [-4.26, 4.312, -8.354], [0.012, 10.78, -6.907], [-4.337, 6.519, -6.88], [-4.342, 10.852, -6.923], [-0.022, 2.213, -6.923], [0.018, 6.477, -6.902], [2.168, 6.504, -5.366], [-2.168, 2.168, -5.366], [-2.168, 6.504, -5.366], [-2.168, 10.84, -5.366], [-6.504, 6.504, -5.366], [2.168, 8.672, -3.833], [-2.168, 4.336, -3.833], [-2.168, 8.672, -3.833], [-6.504, 4.336, -3.833], [-6.504, 8.672, -3.833], [-4.336, 8.672, -2.3], [0.0, 0.0, -2.3], [0.0, 4.336, -2.3], [0.0, 8.672, -2.3], [-4.336, 4.336, -2.3], [-4.336, 10.84, -0.766], [0.0, 2.168, -0.766], [0.0, 6.504, -0.766], [0.0, 10.84, -0.766], [-4.336, 6.504, -0.766], [-2.168, 6.504, 0.766], [-2.168, 10.84, 0.766], [-6.504, 6.504, 0.766], [2.168, 6.504, 0.766], [-2.168, 2.168, 0.766], [-2.168, 8.672, 2.3], [-6.504, 4.336, 2.3], [-6.504, 8.672, 2.3], [2.168, 8.672, 2.3], [-2.168, 4.336, 2.3], [0.0, 4.336, 3.833], [0.0, 8.672, 3.833], [-4.336, 4.336, 3.833], [-4.336, 8.672, 3.833], [0.0, 0.0, 3.833], [0.0, 6.504, 5.366], [0.0, 10.84, 5.366], [-4.336, 6.504, 5.366], [-4.336, 10.84, 5.366], [0.0, 2.168, 5.366], [-6.508, 6.543, 6.893], [2.157, 6.497, 6.928], [-2.168, 2.152, 6.911], [-2.16, 6.425, 6.899], [-2.165, 10.898, 6.883], [-2.122, 8.67, 8.309], [-2.142, 4.274, 8.498], [-6.501, 4.395, 8.44], [2.151, 8.672, 8.488], [2.134, 4.329, 8.494], [-0.082, 8.766, 9.972], [-4.342, 4.293, 9.999], [-4.242, 8.656, 9.838], [-4.321, 13.028, 9.989], [-0.005, 4.253, 10.184], [-4.044, 6.53, 11.457], [-0.549, 10.906, 11.685], [-4.109, 10.794, 11.407], [-0.245, 1.988, 11.8], [-0.383, 6.607, 11.655], [-6.428, 7.436, 12.202], [1.021, 8.89, 12.242], [2.102, 5.649, 12.105], [-2.307, 6.866, 13.498], [-2.608, 10.178, 13.504], [-4.998, 5.867, 13.899], [-1.562, 0.506, 13.953], [-5.521, 3.453, 13.979], [-3.555, 12.769, 13.844], [-4.281, 8.251, 13.952], [-3.505, 2.034, 13.948], [-1.042, 2.915, 14.149], [-2.898, 4.47, 13.922], [1.271, 7.16, 13.985], [-7.412, 6.424, 14.148], [-0.718, 8.704, 14.026], [-4.994, 10.781, 13.873], [-0.369, 5.304, 14.072], [-6.657, 8.837, 14.252], [-6.449, 4.836, 15.839], [-2.621, 8.706, 15.65], [-3.381, 6.352, 15.721], [-0.924, 10.429, 15.867], [0.908, 8.789, 15.891], [3.105, 7.703, 15.849], [-1.591, 4.633, 16.075], [0.575, 3.576, 16.038], [-3.183, 11.298, 15.714], [1.371, 5.92, 16.089], [-2.374, 2.292, 16.094], [-0.821, 7.001, 15.837], [-4.912, 9.534, 15.998], [-0.168, 1.223, 15.95], [-5.711, 7.192, 15.904], [-4.175, 3.951, 15.952], [-3.901, 1.79, 17.947], [-1.79, 0.529, 17.803], [-8.126, 4.024, 17.725], [-5.805, 3.299, 17.821], [-1.163, 8.648, 17.72], [0.884, 7.376, 17.929], [-5.447, 10.9, 17.945], [-3.102, 10.12, 17.842], [-2.14, 6.378, 17.829], [-0.073, 5.108, 17.983], [-6.418, 8.649, 17.842], [-4.057, 7.894, 17.675], [-2.911, 4.02, 18.013], [-0.809, 2.777, 17.958], [-7.162, 6.285, 17.81], [-4.82, 5.565, 17.709], [0.472, 8.838, 19.792], [2.782, 7.968, 19.84], [-3.536, 11.56, 19.86], [-1.471, 10.277, 19.772], [-0.724, 6.685, 19.84], [1.598, 5.816, 19.754], [-4.723, 9.426, 19.752], [-2.635, 8.163, 19.638], [-1.481, 4.369, 19.932], [0.816, 3.501, 19.786], [-5.545, 7.114, 19.598], [-3.485, 5.812, 19.755], [-2.294, 2.042, 19.857], [0.004, 1.176, 19.696], [-6.313, 4.801, 19.754], [-4.287, 3.477, 19.924], [0.999, 7.291, 21.585], [-5.284, 11.05, 21.821], [-3.163, 9.85, 21.697], [-1.237, 8.327, 21.69], [0.065, 5.072, 21.749], [-6.234, 8.765, 21.628], [-4.088, 7.602, 21.466], [-2.204, 6.039, 21.817], [-0.601, 2.691, 21.669], [-6.879, 6.378, 21.638], [-4.697, 5.216, 21.806], [-2.805, 3.67, 21.871], [-1.881, 0.589, 21.826], [-8.182, 4.352, 21.759], [-6.05, 3.176, 21.758], [-4.11, 1.641, 21.744]]}, "structure_relaxed_in_r2scan": {"lattice_angstrom": [[4.336, 8.672, 0.0], [-8.672, 4.336, 0.0], [0.611, -1.027, 37.918]], "species": ["Cu", "Cu", "Cu", "Cu", "Cu", "Cu", "Cu", "Cu", "Cu", "Cu", "Cu", "Cu", "Cu", "Cu", "Cu", "Cu", "Cu", "Cu", "Ga", "Cu", "Ga", "Ga", "Ga", "Cu", "Cu", "Cu", "Cu", "Cu", "Ga", "Cu", "Cu", "Cu", "Sb", "Sb", "Sb", "Sb", "Sb", "Ga", "Ga", "Ga", "Ga", "Ga", "Sb", "Sb", "Sb", "Sb", "Sb", "Ga", "Ga", "Ga", "Ga", "Ga", "Sb", "Sb", "Sb", "Sb", "Sb", "Ga", "Ga", "Ga", "Ga", "Ga", "Sb", "Sb", "Sb", "Sb", "Sb", "Ga", "Ga", "Ga", "Ga", "Ga", "Sb", "Sb", "Sb", "Sb", "Sb", "Ga", "Ga", "Ga", "Ga", "Ga", "Sb", "Sb", "Sb", "Sb", "Sb", "Ga", "Ga", "Ga", "Ga", "Ga", "Sb", "Sb", "Sb", "Sb", "Sb", "Ga", "Ga", "Ga", "Ga", "Ga", "Sb", "Sb", "Sb", "Sb", "Sb", "Ga", "Cu", "Ga", "Cu", "Cu", "Cu", "Cu", "Cu", "Cu", "Cu", "Cu", "Cu", "Ga", "Cu", "Cu", "Cu", "Cu", "Cu", "Cu", "Cu", "Cu", "Cu", "Cu", "Cu", "Cu", "Cu", "Cu", "Cu", "Cu", "Cu", "Cu", "Cu", "Cu", "Cu", "Cu", "Cu", "Cu", "Cu", "Cu", "Cu", "Cu", "Cu", "Cu", "Cu", "Cu", "Cu", "Cu", "Cu", "Cu", "Cu", "Cu", "Cu", "Cu", "Cu", "Cu", "Cu", "Cu", "Cu", "Cu", "Cu", "Cu", "Cu", "Cu", "Cu", "Cu", "Cu", "Cu", "Cu", "Cu", "Cu", "Cu", "Cu", "Cu", "Cu", "Cu", "Cu", "Cu", "Cu", "Cu", "Cu", "Cu", "Cu", "Cu"], "cartesian_positions_angstrom": [[-5.922, 8.052, -14.455], [0.494, 4.682, -14.356], [1.061, 7.117, -14.308], [-0.083, 9.641, -14.375], [-4.08, 12.565, -14.237], [-1.921, 5.242, -14.218], [-2.148, 11.011, -14.287], [-5.46, 10.416, -14.267], [-3.475, 8.945, -14.365], [-2.924, 2.961, -14.13], [-1.383, 7.61, -14.18], [-5.028, 4.328, -14.22], [2.359, 9.189, -13.946], [-0.53, 2.496, -14.302], [-6.922, 5.881, -14.153], [-3.949, 6.585, -13.878], [-1.031, 3.86, -12.375], [0.552, 8.539, -12.284], [-0.215, 6.157, -12.423], [-2.051, 9.107, -12.376], [-4.728, 2.357, -12.403], [-0.06, 1.313, -12.269], [-3.983, 10.868, -12.407], [1.409, 3.458, -12.382], [-6.717, 4.082, -12.341], [-4.806, 8.546, -12.294], [-3.509, 4.519, -12.308], [-2.59, 6.681, -11.719], [-5.402, 6.178, -11.912], [2.204, 6.482, -11.878], [-2.396, 1.998, -11.637], [-2.191, 10.885, -10.692], [2.184, 8.536, -10.16], [2.157, 4.508, -10.124], [-2.206, 4.321, -10.058], [-2.166, 8.467, -9.869], [-6.458, 4.582, -9.796], [0.001, 4.351, -8.513], [-4.406, 8.67, -8.461], [0.097, 8.615, -8.467], [4.262, 8.713, -8.438], [-4.26, 4.301, -8.351], [0.014, 10.775, -6.896], [-4.337, 6.515, -6.882], [-4.346, 10.85, -6.917], [-0.023, 2.208, -6.911], [0.01, 6.479, -6.898], [2.168, 6.504, -5.366], [-2.168, 2.168, -5.366], [-2.168, 6.504, -5.366], [-2.168, 10.84, -5.366], [-6.504, 6.504, -5.366], [2.168, 8.672, -3.833], [-2.168, 4.336, -3.833], [-2.168, 8.672, -3.833], [-6.504, 4.336, -3.833], [-6.504, 8.672, -3.833], [-4.336, 8.672, -2.3], [0.0, 0.0, -2.3], [0.0, 4.336, -2.3], [0.0, 8.672, -2.3], [-4.336, 4.336, -2.3], [-4.336, 10.84, -0.766], [0.0, 2.168, -0.766], [0.0, 6.504, -0.766], [0.0, 10.84, -0.766], [-4.336, 6.504, -0.766], [-2.168, 6.504, 0.766], [-2.168, 10.84, 0.766], [-6.504, 6.504, 0.766], [2.168, 6.504, 0.766], [-2.168, 2.168, 0.766], [-2.168, 8.672, 2.3], [-6.504, 4.336, 2.3], [-6.504, 8.672, 2.3], [2.168, 8.672, 2.3], [-2.168, 4.336, 2.3], [0.0, 4.336, 3.833], [0.0, 8.672, 3.833], [-4.336, 4.336, 3.833], [-4.336, 8.672, 3.833], [0.0, 0.0, 3.833], [0.0, 6.504, 5.366], [0.0, 10.84, 5.366], [-4.336, 6.504, 5.366], [-4.336, 10.84, 5.366], [0.0, 2.168, 5.366], [-6.507, 6.537, 6.889], [2.159, 6.5, 6.917], [-2.167, 2.141, 6.901], [-2.162, 6.439, 6.884], [-2.165, 10.903, 6.884], [-2.122, 8.672, 8.306], [-2.167, 4.284, 8.455], [-6.498, 4.397, 8.44], [2.167, 8.666, 8.479], [2.129, 4.337, 8.464], [-0.07, 8.747, 9.956], [-4.339, 4.289, 9.996], [-4.26, 8.666, 9.826], [-4.312, 13.06, 10.006], [-0.04, 4.264, 10.103], [-4.013, 6.537, 11.44], [-0.544, 10.901, 11.668], [-4.106, 10.805, 11.411], [-0.203, 2.075, 11.775], [-0.385, 6.558, 11.659], [-6.375, 7.419, 12.218], [0.976, 8.843, 12.226], [2.116, 5.63, 12.125], [-2.315, 6.826, 13.5], [-2.583, 10.19, 13.496], [-4.977, 5.862, 13.892], [-1.591, 0.511, 13.943], [-5.519, 3.466, 13.984], [-3.573, 12.766, 13.886], [-4.277, 8.254, 13.945], [-3.534, 1.999, 13.93], [-1.026, 2.917, 14.142], [-2.915, 4.422, 13.924], [1.289, 7.151, 13.989], [-7.397, 6.422, 14.145], [-0.73, 8.664, 14.022], [-4.963, 10.76, 13.873], [-0.365, 5.297, 14.094], [-6.653, 8.833, 14.27], [-6.45, 4.851, 15.836], [-2.627, 8.709, 15.646], [-3.377, 6.35, 15.735], [-0.908, 10.409, 15.858], [0.918, 8.77, 15.878], [3.132, 7.705, 15.832], [-1.598, 4.632, 16.08], [0.571, 3.578, 16.044], [-3.154, 11.286, 15.73], [1.377, 5.923, 16.097], [-2.389, 2.289, 16.079], [-0.834, 6.996, 15.857], [-4.912, 9.542, 16.004], [-0.169, 1.224, 15.933], [-5.712, 7.193, 15.896], [-4.19, 3.951, 15.966], [-3.9, 1.765, 17.944], [-1.779, 0.519, 17.798], [-8.116, 4.032, 17.722], [-5.803, 3.289, 17.829], [-1.186, 8.651, 17.735], [0.87, 7.386, 17.927], [-5.461, 10.913, 17.946], [-3.117, 10.117, 17.862], [-2.153, 6.374, 17.852], [-0.081, 5.108, 17.993], [-6.423, 8.651, 17.853], [-4.073, 7.896, 17.67], [-2.919, 4.016, 18.016], [-0.813, 2.77, 17.951], [-7.16, 6.29, 17.812], [-4.827, 5.567, 17.724], [0.458, 8.833, 19.806], [2.775, 7.965, 19.855], [-3.54, 11.564, 19.86], [-1.481, 10.274, 19.81], [-0.746, 6.685, 19.862], [1.58, 5.829, 19.764], [-4.746, 9.439, 19.771], [-2.662, 8.168, 19.649], [-1.494, 4.37, 19.944], [0.807, 3.506, 19.79], [-5.549, 7.12, 19.619], [-3.498, 5.814, 19.778], [-2.293, 2.037, 19.85], [0.007, 1.174, 19.702], [-6.302, 4.8, 19.785], [-4.288, 3.464, 19.922], [0.987, 7.295, 21.613], [-5.298, 11.048, 21.848], [-3.17, 9.862, 21.718], [-1.26, 8.317, 21.701], [0.058, 5.079, 21.756], [-6.253, 8.759, 21.639], [-4.096, 7.61, 21.495], [-2.216, 6.032, 21.844], [-0.601, 2.698, 21.671], [-6.883, 6.376, 21.658], [-4.694, 5.211, 21.829], [-2.817, 3.646, 21.885], [-1.903, 0.604, 21.821], [-8.19, 4.348, 21.772], [-6.053, 3.186, 21.781], [-4.137, 1.635, 21.764]]}}], "notes_on_the_results": {"notes": ["in 2 of its 4 cells the two crystals have mixed, so the interface isn't abrupt: the barrier there is that of the mixed layer found, and not of the contact's own crystal and face, and the interface energy includes the heat of that reaction, as far as this thin cell and short search let it go", "the search could add or remove atoms at the chemical potentials given, as if from a reservoir, and the interface energy includes what that gained; had the two crystals been their only source, with pure elements left over, the same cells would give 0.99 J/m², or less if those elements reacted in turn", "the calculated gap is 0.2 to 0.4 eV narrower than the measured one"]}, "run_times": ["structure search with the learned potential PET-MAD, 8 runs (147 to 243 atoms): 567 to 920 s each on 16 vCPUs (AMD EPYC, Intel Xeon).", "r²SCAN relaxation in our DFT code, 2 runs (147 to 173 atoms): 280 to 299 s each on 16 vCPUs (AMD EPYC).", "r²SCAN single point in our DFT code (147 atoms): 709 s on 60 vCPUs (AMD EPYC).", "r²SCAN relaxation in our DFT code, 2 runs (190 to 235 atoms): 257 to 357 s each on 60 vCPUs (AMD EPYC).", "r²SCAN single point in our DFT code, 3 runs (173 to 235 atoms): 245 to 483 s each on 60 vCPUs (AMD EPYC)."]}